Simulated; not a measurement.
{"series": "added HCl (2/3 for each (1×1) cell), on H-ended (110) faces of the class: group IV", "what_changes": "the material, and with it the slab's cell and thickness", "about": "These values are gathered from the members' own records, and the series may have further members that aren't given here. A pair of members is compared in the methods that have both. The methods disagree on it if two put it in opposite orders, each by more than any stated margin, and it's otherwise too close to tell if one is within that margin. Signs are counted likewise. A percentage is null where the mean size is within the margin. Agreement between methods doesn't show that they're right.", "quantities": [{"quantity": "the mean energy of HCl(g) → HCl(surface, split or whole), in eV", "methods_and_checks": ["r²SCAN+rVV10, on the lowest structures that a search on learned potentials and DFT's relaxations found. A mean or a change counts from the starting surface. RPBE, rev-vdW-DF2 and HSE06 are single points on the r²SCAN+rVV10 structures and lattice, and of those only rev-vdW-DF2 has dispersion. The cell keeps the untreated lattice, so a modified layer can be strained. Energies have no zero-point, thermal or spin–orbit terms, and none is a barrier. Against measurements, r²SCAN+rVV10 overbound atoms on metals by a mean 12% of their bonds (28% for halogens), where RPBE erred by 5%, and its shifts of levels were off by 38%. Both missed our marks. No binding energy was checked on a semiconductor."], "members": [{"member": "Ge(110), with one H on each top Ge atom, at 2.9 per nm²", "note": "Back bonds broken in the cell: 3. Added atoms that lie beneath a neighbour, other than H on N, O or a halogen: 0. Atoms other than H, N, O, S and halogens that lie over 1.2 Å from the starting places that they best match: 2 Ge (up to 4.9 Å; 2 lifted by over 1.5 Å, and at most 3.9). Still whole: 1 of the 4 HCl.", "r²SCAN+rVV10": -0.33, "RPBE": -0.01, "rev-vdW-DF2": -0.3, "HSE06": -0.13}, {"member": "Si(110), with one H on each top Si atom, at 3.2 per nm²", "note": "Back bonds broken in the cell: 5. Added atoms that lie beneath a neighbour: 0. Atoms other than H, N, O, S and halogens that lie over 1.2 Å from the starting places that they best match: 3 Si (up to 5.0 Å; 3 lifted by over 1.5 Å, and at most 3.6). Still whole: 0 of the 4 HCl. New bonds among the surface's own atoms: 1 Si–Si.", "r²SCAN+rVV10": -0.69, "RPBE": -0.4, "rev-vdW-DF2": -0.64, "HSE06": -0.53}], "agreement": {"margin": 0.03, "all methods": {"on_each_member's_sign": {"agree": 1, "disagree": 0, "too_close_to_tell": 1}, "on_each_pair's_order": {"agree": 1, "disagree": 0}}, "RPBE against r²SCAN+rVV10": {"on_each_member's_sign": {"agree": 1, "disagree": 0, "too_close_to_tell": 1}, "on_each_pair's_order": {"agree": 1, "disagree": 0}, "mean_difference": 0.305, "mean_absolute_difference_as_percent_of_the_mean_size": 59.8, "mean_absolute_difference_in_changes_between_members_as_percent_of_their_mean_size": 8.3}, "rev-vdW-DF2 against r²SCAN+rVV10": {"on_each_member's_sign": {"agree": 2, "disagree": 0}, "on_each_pair's_order": {"agree": 1, "disagree": 0}, "mean_difference": 0.04, "mean_absolute_difference_as_percent_of_the_mean_size": 7.8, "mean_absolute_difference_in_changes_between_members_as_percent_of_their_mean_size": 5.6}, "HSE06 against r²SCAN+rVV10": {"on_each_member's_sign": {"agree": 2, "disagree": 0}, "on_each_pair's_order": {"agree": 1, "disagree": 0}, "mean_difference": 0.18, "mean_absolute_difference_as_percent_of_the_mean_size": 35.3, "mean_absolute_difference_in_changes_between_members_as_percent_of_their_mean_size": 11.1}}}, {"quantity": "the rise of the vacuum level over the slab's inside, in eV", "methods_and_checks": ["r²SCAN+rVV10, on the lowest structures that a search on learned potentials and DFT's relaxations found. A mean or a change counts from the starting surface. RPBE, rev-vdW-DF2 and HSE06 are single points on the r²SCAN+rVV10 structures and lattice, and of those only rev-vdW-DF2 has dispersion. The cell keeps the untreated lattice, so a modified layer can be strained. Energies have no zero-point, thermal or spin–orbit terms, and none is a barrier. Against measurements, r²SCAN+rVV10 overbound atoms on metals by a mean 12% of their bonds (28% for halogens), where RPBE erred by 5%, and its shifts of levels were off by 38%. Both missed our marks. No binding energy was checked on a semiconductor. A rebuilt layer's shift of levels depends on the structure that its search ended in, which all the methods share. In 76 such layers a second search moved it by a mean 22% (0.24 eV) in r²SCAN+rVV10, and by up to 2 eV, with a change of sign. It moved 78 plain overlayers' shifts by a mean 4%, and seven of those by 0.05 to 0.5 eV."], "members": [{"member": "Ge(110), with one H on each top Ge atom, at 2.9 per nm²", "r²SCAN+rVV10": 0.69, "RPBE": 0.67, "rev-vdW-DF2": 0.66, "HSE06": 0.72}, {"member": "Si(110), with one H on each top Si atom, at 3.2 per nm²", "r²SCAN+rVV10": 0.56, "RPBE": 0.55, "rev-vdW-DF2": 0.55, "HSE06": 0.6}], "agreement": {"margin": 0.03, "all methods": {"on_each_member's_sign": {"agree": 2, "disagree": 0}, "on_each_pair's_order": {"agree": 1, "disagree": 0}}, "RPBE against r²SCAN+rVV10": {"on_each_member's_sign": {"agree": 2, "disagree": 0}, "on_each_pair's_order": {"agree": 1, "disagree": 0}, "mean_difference": -0.015, "mean_absolute_difference_as_percent_of_the_mean_size": 2.4, "mean_absolute_difference_in_changes_between_members_as_percent_of_their_mean_size": 7.7}, "rev-vdW-DF2 against r²SCAN+rVV10": {"on_each_member's_sign": {"agree": 2, "disagree": 0}, "on_each_pair's_order": {"agree": 1, "disagree": 0}, "mean_difference": -0.02, "mean_absolute_difference_as_percent_of_the_mean_size": 3.2, "mean_absolute_difference_in_changes_between_members_as_percent_of_their_mean_size": 15.4}, "HSE06 against r²SCAN+rVV10": {"on_each_member's_sign": {"agree": 2, "disagree": 0}, "on_each_pair's_order": {"agree": 1, "disagree": 0}, "mean_difference": 0.035, "mean_absolute_difference_as_percent_of_the_mean_size": 5.6, "mean_absolute_difference_in_changes_between_members_as_percent_of_their_mean_size": 7.7}}}]}